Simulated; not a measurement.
{"formula": "Rb2AgVS4", "space_group": "Fddd", "property": "Seebeck coefficient against doping and temperature", "of": {"carriers": "holes"}, "method": {"name": "Boltzmann equation at a constant relaxation time, on r²SCAN's bands with spin–orbit coupling and without rVV10", "program": "The DFT code and BoltzTraP2 26.3.1", "known_error": "In our only tests with gaps over 1 eV in r²SCAN, on three oxides and TiCoSb, whose gaps reach 2.2 eV, it fell short of all 14 measured coefficients, typically by a third. Our checks add no k-points between the lines that a note describes, so a value can occasionally be off by several times what they show, above all where many bands cross near an edge, as in a supercell."}, "notes": ["Each mass is that of one parabolic band with as many holes and the same conductivity or Seebeck coefficient.", "While one sign of carrier conducts, the coefficient depends on how the relaxation time changes with energy, and not on its length. The second set of values has scattering in proportion to the density of states, which in doped crystals missed measurements by more, nearly always falling short, and sometimes had the wrong sign.", "Doping only moves the Fermi level in the static crystal's bands, which is crude at 10²¹ per cm³. Phonon drag and polarons are left out, and whether the crystal can be so doped or so heated isn't calculated.", "The remaining notes are on the crystal's structure and ground state.", "r²SCAN+rVV10 puts Cu's and Ag's filled d levels too high, so such a compound's gap is typically 0.6 to 1.1 eV too narrow, and can close."], "caution": "Some of these results are doubtful; see the notes after them.", "structure": {"origin_choice": 2, "cell": {"a": 5.784, "b": 13.261, "c": 22.892}, "sites": [["Rb", "16g", 0.125, 0.125, 0.4439], ["Ag", "8a", 0.125, 0.125, 0.125], ["V", "8b", 0.125, 0.125, 0.625], ["S", "32h", 0.0796, 0.2773, 0.9309]], "relaxed_in": "r²SCAN+rVV10", "starting_structure": "a measured one from the Crystallography Open Database"}, "values": {"net_doping_per_cm3": [1e+18, 1e+19, 1e+20, 1e+21], "seebeck_coefficient_microvolt_per_K": {"300 K": [626, 428, 237, 88], "600 K": [722, 524, 328, 147], "900 K": [769, 572, 375, 185]}, "seebeck_coefficient_with_scattering_by_density_of_states_microvolt_per_K": {"300 K": [565, 368, 178, 52], "600 K": [666, 467, 273, 109], "900 K": [723, 525, 329, 148]}, "seebeck_coefficient_by_axis_microvolt_per_K": {"a": {"300 K": [640, 442, 252, 102], "600 K": [739, 540, 344, 160], "900 K": [783, 586, 388, 195]}, "b": {"300 K": [605, 407, 213, 37], "600 K": [678, 480, 282, 100], "900 K": [717, 523, 325, 134]}, "c": {"300 K": [588, 390, 196, 36], "600 K": [662, 463, 266, 80], "900 K": [700, 506, 308, 116]}}, "conductivity_over_relaxation_time_1e18_per_ohm_m_s": {"300 K": [0.018, 0.18, 1.8, 14], "600 K": [0.015, 0.15, 1.5, 13], "900 K": [0.013, 0.13, 1.3, 12]}, "conductivity_over_relaxation_time_by_axis_1e18_per_ohm_m_s": {"a": {"300 K": [0.035, 0.35, 3.5, 33], "600 K": [0.033, 0.33, 3.3, 31], "900 K": [0.031, 0.31, 3.1, 29]}, "b": {"300 K": [0.014, 0.14, 1.3, 7.2], "600 K": [0.0087, 0.086, 0.83, 5.7], "900 K": [0.006, 0.06, 0.58, 4.5]}, "c": {"300 K": [0.0049, 0.049, 0.45, 2.1], "600 K": [0.0027, 0.027, 0.25, 1.6], "900 K": [0.0017, 0.017, 0.17, 1.2]}}, "undoped_seebeck_coefficient_microvolt_per_K": {"900 K": 679}, "undoped_seebeck_coefficient_with_scattering_by_density_of_states_microvolt_per_K": {"900 K": 826}, "undoped_seebeck_coefficient_by_axis_microvolt_per_K": {"a": {"900 K": 833}, "b": {"900 K": 256}, "c": {"900 K": null}}, "undoped_conductivity_over_relaxation_time_1e18_per_ohm_m_s": {"900 K": 0.00087}, "undoped_conductivity_over_relaxation_time_by_axis_1e18_per_ohm_m_s": {"a": {"900 K": 0.0019}, "b": {"900 K": 0.00052}, "c": {"900 K": 0.00016}}, "undoped_carriers_of_each_sign_per_cm3": {"900 K": 5.7e+16}, "fermi_level_below_the_valence_band_top_eV": {"300 K": [-0.12, -0.06, 0.0, 0.11], "600 K": [-0.31, -0.19, -0.07, 0.08], "900 K": [-0.52, -0.34, -0.16, 0.05]}, "conductivity_mass_in_electron_masses": {"300 K": [1.6, 1.6, 1.6, 2.0], "600 K": [1.9, 1.9, 1.9, 2.2], "900 K": [2.2, 2.2, 2.2, 2.4]}, "seebeck_mass_in_electron_masses": {"300 K": [2.8, 2.8, 2.8, 3.1], "600 K": [2.9, 2.9, 2.9, 3.0], "900 K": [2.9, 2.9, 2.9, 2.8]}, "highest_power_factor_over_relaxation_time_1e10_W_per_m_K2_s": {"300 K": 12, "600 K": 28, "900 K": 40}, "doping_at_that_power_factor_per_cm3": {"300 K": 4e+20, "600 K": 9e+20, "900 K": 1e+21}, "seebeck_coefficient_at_that_power_factor_microvolt_per_K": {"300 K": 141, "600 K": 158, "900 K": 185}, "gap_of_these_bands_eV": 1.57}, "ground_state": {"method": "r²SCAN+rVV10", "program": "dft", "energy_above_hull_meV_per_atom": 0, "magnetic_order": "none"}, "notes_on_the_results": {"notes": ["The bands have a gap of 1.57 eV, against a gap of 1.58 eV without spin–orbit coupling.", "Within 0.3 eV of their top, the valence bands have maxima at a point near k = (0.5, 0, 0) (2 valleys), at a point near k = (0.53, 0, 1) (2 valleys, 0.07 eV lower) and at the zone-boundary point k = (0.5, 0.5, 0.5) (2 valleys, 0.17 eV lower). Here k is in the reciprocal axes of the conventional cell. Valleys with a barrier of under 15 meV between them count as one. Where two bands cross, the interpolation can make the crossing look like a valley.", "The sums count the calculated bands' states within 1.2 eV of the band edges, with BoltzTraP2's limit on the Fermi function's argument (fd._FD_XMAX) set to 60. For the second set, our script finds the mean squared velocity at each energy in bins of 0.005 meV, on up to eight randomly shifted k-meshes.", "BoltzTraP2 interpolated the bands from 392 k-points that symmetry leaves distinct, and misses further points near the edges by about 2 meV. The crystal's lattice planes lie up to 11.4 Å apart, so each k-point near a band edge was put on a line of 16 across the zone, at right angles to those planes. As a check, the sums were repeated with lines of half as many, and with a Fourier series that is smoother from one line to the next, each time with other random shifts. That changes the given tables of Seebeck coefficients and conductivities by 4% or less, with a coefficient's size taken as at least 86 μV/K and at most 500. Any that it changes by over 5%, or doesn't give, is null, as is an axis's coefficient wherever its conductivity is. So is any mass or power factor that rests on one, or itself changes by over 10%, or whose best doping isn't settled.", "The undoped values hang on the gap, and the coefficient above all on the assumption that electrons and holes have the same relaxation time. At 900 K they hold only for a perfect crystal, since a real one's defects can outnumber so few carriers. At 300 and 600 K so few carriers cross the gap that they aren't given.", "The values without an axis are for grains of all orientations side by side. It can conduct under 5% as well along c as it does at best, so the coefficient there is of little use.", "The highest power factor is sought among the dopings of 10¹⁷ to 10²¹ per cm³ that give the coefficient the carriers' own sign, and leave the Fermi level within 0.5 eV of the gap. At 900 K it is still rising at one of those limits."]}, "run_times": {"this_property": ["r²SCAN single point, 2 runs (16 atoms): 10 s (20 k-points) and 21 s (120 k-points) on 4 vCPUs (AMD EPYC).", "r²SCAN single point with band energies, 2 runs (16 atoms, 20 k-points): 20 s (bands at 30 k-points) and 21 s (bands at 43 k-points) on 16 vCPUs (Intel Xeon).", "r²SCAN single point with band energies (16 atoms, 20 k-points, bands at 16 k-points): 16 s on 4 vCPUs (AMD EPYC).", "r²SCAN+SOC single point with band energies, 2 runs (16 atoms, 20 k-points): 22 s (bands at 32 k-points) and 73 s (bands at 101 k-points) on 16 vCPUs (AMD EPYC).", "r²SCAN+SOC single point with band energies, 2 runs (16 atoms, 20 k-points): 3.1 min (bands at 152 k-points) and 3.6 min (bands at 153 k-points) on 16 vCPUs (Intel Xeon).", "BoltzTraP2, band interpolation and Boltzmann transport, 3 runs (16 atoms, 16 bands): from 10 s (218 irreducible k-points) to 18 s (392 irreducible k-points) on 4 vCPUs (AMD EPYC), summing to 42 s.", "BoltzTraP2, band interpolation and search for valleys (16 atoms, 16 bands, 93 irreducible k-points): 2 s on 4 vCPUs (Intel Xeon).", "Together these used 2.5 vCPU-hours."]}}